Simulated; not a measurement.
{"formula": "UO", "space_group": "Fm-3m", "property": "relaxed structure and ground state", "method": {"name": "PBE0", "program": "dft", "in_general": "The crystal is relaxed with density functional theory in a plane-wave PAW code, using PBE0, a hybrid functional with a quarter of exact exchange, with spin. DFT starts from a learned potential's guess (PET-MAD or PET-OMat) where that lies near the starting structure, and from the starting structure too where the guess goes far. A few collinear magnetic orders are tried wherever a moment survives, and the relaxation keeps the starting symmetry unless such an order lowers it. All this is at 0 K, for perfectly ordered crystals, without zero-point energy, spin–orbit coupling, a Hubbard U or long-range dispersion forces. Here r²SCAN relaxes each crystal first and searches its magnetic orders. PBE0 then relaxes it again on a coarser k-mesh, and its energy is corrected to the usual mesh by the change that r²SCAN shows between the two. In HSE06, where we tested it, that leaves an error of about 2 meV per atom in an insulator, and up to 20 in a metal. Where both functionals give a crystal no moments and a gap of over 0.15 eV, and r²SCAN shows that the coarser mesh displaces its structure, that is corrected in the same way.", "caveats": ["Elemental U has several states of the f electrons in PBE0, and we haven't checked that the lowest is found. So a formation energy is less sure than usual.", "The moments on uranium are the spins alone, without the orbital moment, which opposes the spin and is usually as large or larger. The real moments on uranium, and their order, may be quite different, and in many such metals they vanish.", "Rock-salt UO is known only with some C or N in place of O. This is the ideal pure compound."]}, "notes": ["The moments on uranium are the spins alone, without the orbital moment, which opposes the spin and is usually as large or larger. The real moments on uranium, and their order, may be quite different, and in many such metals they vanish.", "Uranium has no stable isotope, so this crystal is radioactive.", "PBE0 began from r²SCAN's result, and ran on a coarser k-mesh. Its energy is corrected to the usual mesh by the change that r²SCAN shows between the two, which in a metal leaves it uncertain by 5 to 20 meV per atom.", "Elemental U has several states of the f electrons in PBE0, and we haven't checked that the lowest is found. So a formation energy is less sure than usual."], "values": {"volume_Å3_per_atom": 14.6, "density_g_per_cm3": 14.44, "formation_energy_eV_per_atom": -2.66, "band_gap_eV": 0.0, "magnetic_order": "ferromagnetic", "net_spin_moment_μB_per_formula_unit": 2.15, "largest_atomic_spin_moment_μB": 1.78}, "structure": {"cell": {"a": 4.889}, "sites": [["U", "4a", 0, 0, 0], ["O", "4b", 0.5, 0.5, 0.5]], "relaxed_in": "PBE0", "starting_structure": "a calculated one from the Materials Project", "before_relaxation": {"space_group": "Fm-3m", "cell": {"a": 4.863}, "sites": [["U", "4a", 0, 0, 0], ["O", "4b", 0.5, 0.5, 0.5]]}}, "notes_on_the_results": {"notes": ["Relaxed UO: space group Fm-3m, 2 atoms in the primitive cell, 14.60 Å³ per atom, 14.44 g/cm³", "Neighbours: U has 6 O at 2.44 Å [UO₆ octahedron]. O has 6 U at 2.44 Å. The shortest U–U distance is 3.46 Å.", "Formation energy: −2.660 eV per atom, from α-U (space group Cmcm) and O₂ molecules.", "Magnetism: ferromagnetic, with a net moment of 2.15 μB per formula unit (μ₀M = 0.860 T). The pairs that O bridges at over 140° are U–O–U at 4.89 Å (180°). The moments within atomic spheres, whose radii are about 0.4 of each atom's shortest bond and so grow with it, are U 1.78 μB. This order is the lowest that a search in r²SCAN found from 21 collinear starts.", "The d or f electrons can settle in several states. Started from orbitals that a U had ordered, they end 35 meV per atom lower than from the usual start, before PBE0 moves any atom, and that state is given. The U itself isn't in the result.", "This state strains the crystal by up to 1.7%, which is averaged out in the structure above. Before that averaging, U has 6 O (2 at 2.41 and 4 at 2.46 Å).", "r²SCAN had relaxed the crystal to 14.48 Å³ per atom.", "Band gap (PBE0): none, so it is a metal."]}, "run_times": {"this_calculation": ["The learned potential PET-OMat, first guess at the structure, which DFT may not use (2 atoms): 12 s on 4 vCPUs (AMD EPYC).", "r²SCAN single point, 29 runs: from 2 s (2 atoms, 9×9×9 k-mesh, light settings) to 46 s (2 atoms, 1,584 k-points, spin-polarised) on 4 vCPUs, summing to 5.7 min.", "r²SCAN single point, 3 runs (spin-polarised): from 23 s (2 atoms, 19×19×19 k-mesh) to 36 s (8 atoms, 2,000 k-points) on 16 vCPUs, summing to 91 s.", "r²SCAN relaxation, 5 runs (spin-polarised): from 18 s (2 atoms, 15×15×15 k-mesh, 5 steps) to 2.1 min (2 atoms, 15×15×15 k-mesh, 11 steps) on 4 vCPUs, summing to 4.7 min.", "r²SCAN relaxation, 9 runs (spin-polarised): from 38 s (2 atoms, 20×20×20 k-mesh, 6 steps) to 5.9 min (4 atoms, 3,600 k-points, 9 steps) on 16 vCPUs, summing to 14 min.", "r²SCAN+U single point, 14 runs: from 3 s (2 atoms, 7×7×7 k-mesh, spin-polarised) to 36 s (8 atoms, 256 k-points, spin-polarised, light settings) on 4 vCPUs (Intel Xeon), summing to 2.3 min.", "r²SCAN+U single point (4 atoms, 4,000 k-points, spin-polarised): 33 s on 16 vCPUs (Intel Xeon).", "r²SCAN+U search for the lowest filling of the orbitals, 2 runs (spin-polarised, light settings): 4 s (4 atoms, 49 k-points) and 5 s (2 atoms, 5×5×5 k-mesh) on 4 vCPUs (Intel Xeon).", "PBE0 single point, 2 runs (2 atoms, 12×12×12 k-mesh, spin-polarised): 4.6 to 21 min each on 16 vCPUs (Intel Xeon).", "PBEsol+U single point, 4 runs (2 atoms, 108 k-points, spin-polarised): 2 to 11 s each on 4 vCPUs (Intel Xeon), summing to 27 s.", "PBEsol+U search for the lowest filling of the orbitals (2 atoms, 108 k-points, spin-polarised, light settings): 8 s on 4 vCPUs (Intel Xeon).", "PBE0 relaxation, 2 runs (2 atoms, spin-polarised): 43 min (1,584 k-points, 6 steps) and 68 min (12×12×12 k-mesh, 8 steps) on 16 vCPUs (Intel Xeon).", "Together these used 42 vCPU-hours."]}}